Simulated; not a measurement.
{"formula": "VNi4Pd2", "space_group": "P1", "property": "orbital make-up of the electronic states", "method": {"name": "r²SCAN, with Löwdin's projections of the states", "program": "our DFT code", "known_error": "In our tests on 61 crystals, our DFT code and VASP agreed within 0.05 eV on a centre and 1 point on a share nine times in ten, but another choice of orbitals often changes a share by 10 to 60% of itself, and typically moves a centre by 0.1 eV, or by 0.3 for an early metal's d and 0.7 for a metal's p."}, "notes": ["Our DFT code projects the states on free atoms' orbitals, made orthogonal by Löwdin's method, and our own script averages over energy, so counts and shares are approximate.", "A shell's centre is the mean energy of the middle 80% of its filled states, over all its element's atoms, and its marks are the means around their 10% and 90% points. Its count includes its share of the bonds, so a formally empty shell has one too.", "Energies are from the Fermi level, and states are counted down to −12 eV, or −17 for V 3d. A shell may have gaps between its marks, so its centre is a mean and needn't be a level. Weight in a distant band can pull a mark far out, and the centre too.", "Densities of states are of both spins, and are converged to about 5%, except beside narrow peaks and in dips. Those at the Fermi level are averaged over about 0.1 eV, so beside a steep edge they take in its tail.", "The rest of the states lies in shells that aren't named, such as most elements' outer s, or in no orbital, as between the atoms. Most metals' empty p shells aren't projected on, so their neighbours' counts and shares take in part of that weight."], "caution": "The crystal's structure or ground state is in some doubt; see the notes after the results.", "structure": {"cell": {"a": 5.209, "b": 5.693, "c": 6.813, "alpha": 114.72, "beta": 100.65, "gamma": 103.26}, "sites": [["V", "1a", 0, 0, 0], ["V", "1a", 0.3489, 0.8638, 0.5768], ["Ni", "1a", 0.1316, 0.1113, 0.4127], ["Ni", "1a", 0.1968, 0.7069, 0.1335], ["Ni", "1a", 0.2877, 0.2672, 0.8538], ["Ni", "1a", 0.4969, 0.9906, 0.9929], ["Ni", "1a", 0.722, 0.6971, 0.1304], ["Ni", "1a", 0.7863, 0.2588, 0.863], ["Ni", "1a", 0.8816, 0.8625, 0.5759], ["Ni", "1a", 0.925, 0.4269, 0.2724], ["Pd", "1a", 0.0741, 0.5577, 0.7076], ["Pd", "1a", 0.4261, 0.4297, 0.2799], ["Pd", "1a", 0.5785, 0.5717, 0.7175], ["Pd", "1a", 0.6369, 0.108, 0.4173]], "relaxed_in": "r²SCAN", "starting_structure": "a calculated one from the Alexandria database"}, "values": {"filled_shells": {"V 3d": {"electrons_per_atom": 3.8, "centre_eV": -2.55, "lower_mark_eV": -4.9, "upper_mark_eV": -0.4}, "Ni 3d": {"electrons_per_atom": 8.8, "centre_eV": -2.01, "lower_mark_eV": -4.0, "upper_mark_eV": -0.6}, "Pd 4d": {"electrons_per_atom": 9.3, "centre_eV": -3.7, "lower_mark_eV": -5.5, "upper_mark_eV": -1.2}}, "states_at_the_fermi_level_per_eV_per_atom": 1.01, "mean_states_per_eV_per_atom_in_ranges_from_the_fermi_level": {"−1.5 to 0 eV": 1.64, "−0.3 to 0 eV": 1.02, "0 to 0.3 eV": 1.02, "0 to 1.5 eV": 0.95}, "shares_at_the_fermi_level_percent": {"Ni 3d": 59, "V 3d": 16, "Pd 4d": 14, "the rest": 11}, "states_at_the_fermi_level_per_eV_per_atom_of_its_element": {"V 3d": 1.15, "Ni 3d": 1.04, "Pd 4d": 0.49}}, "ground_state": {"method": "r²SCAN", "program": "our DFT code", "energy_above_hull_meV_per_atom": 83, "magnetic_order": "ferrimagnetic", "kind_of_order_is_decided_in_this_method": false}, "notes_on_the_results": {"notes": ["Within 1.5 eV of the Fermi level the density of states, per eV and atom and averaged over about 0.1 eV, is highest (2.21) at the lower end of that range. Within 1.5 eV of the Fermi level it is lowest (0.43) at the upper end of that range.", "The remaining notes are on the crystal's structure and ground state.", "The magnetic order is undecided, since the lowest states are too close to rank with confidence. DFT often gives a metal weak moments that the real one lacks, so this one's may not be real."]}, "run_times": {"this_property": ["Our DFT code, r²SCAN single point with density of states (14 atoms, 336 k-points, 2,002-point k-mesh for the density of states, spin-polarised): 18 min on 16 vCPUs (Intel Xeon)."]}}